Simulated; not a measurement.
{"formula": "Fe2TeO6", "space_group": "P4_2/mnm", "property": "magnetocrystalline anisotropy and orbital moments", "method": {"name": "r²SCAN with spin–orbit coupling, in the projected form, by second variation, without the spins' canting", "program": "dft", "known_error": "On insulators with first-row d³ or high-spin d⁵ ions in our tests, it missed the measured anisotropy by up to 0.35 meV per magnetic atom. On eight of those in the DFT code, second variation missed by up to 0.13 meV, which was half of that crystal's measured value, and gave the wrong sign for one with a tiny anisotropy. r²SCAN has no unique form for spins that can tilt. On 60 random magnets with small cells, in the DFT code but with older PAW data and coarser k-meshes, the spin–orbit part in its multicollinear form, which we trust less, differed from the projected form's by a median of 21%, and had the other sign for 6."}, "notes": ["Spin–orbit coupling is added to the collinear state by second variation. In r²SCAN the spin moments within atomic spheres are Fe ±3.91 μB. This calculation leaves out the U, so its moments and gap differ from the ground state's. Without spin–orbit coupling, and on a rough k-mesh, the gap is about 1.5 eV.", "The anisotropy is for 0 K, and includes the dipolar energy. We haven't tested the orbital moments against measurements.", "The remaining notes are on the crystal's structure and ground state.", "In our tests on oxides, the gap in r²SCAN with a U missed measured ones by 0.5 eV on average, and was about as often too wide as too narrow.", "r²SCAN+U can choose the wrong magnetic order, or give one to a crystal that really has none."], "caution": "Some of these results are doubtful; see the notes after them.", "values": {"anisotropy_constant_MJ_per_m3": 0.47, "anisotropy_energy_meV_per_magnetic_atom": 0.14, "easy_axis": "c", "direction_is_clear_of_the_known_error": false, "orbital_moments_μB": {"spins along c": {"Fe": 0.016}, "spins along a": {"Fe": 0.015}}}, "structure": {"cell": {"a": 4.618, "c": 9.125}, "sites": [["Fe", "4e", 0, 0, 0.3348], ["Te", "2a", 0, 0, 0], ["O", "4f", 0.2961, 0.2961, 0], ["O", "8j", 0.3077, 0.3077, 0.3396]], "relaxed_in": "r²SCAN+U (U = 2.5 eV on Fe)", "starting_structure": "a measured one from the Crystallography Open Database"}, "measured": ["The measured direction of the moments is along c, at 3 K, by neutron diffraction, on a polycrystal (Pal et al., arXiv:2011.08017, 2020).", "A measured direction is that of the real order, which may not be the calculated one, and can change with temperature."], "ground_state": {"method": "r²SCAN+U", "program": "dft", "energy_above_hull_meV_per_atom": 0, "magnetic_order": "antiferromagnetic"}, "notes_on_the_results": {"notes": ["In the calculated order, spins are opposed in all of the Fe–Fe pairs at 3.01 Å and in all at 3.61 Å. The real crystal's pattern can be another.", "The easy axis comes out as c. Spins at right angles to it, along a, cost 0.143 meV per magnetic atom more, so K = 0.47 MJ/m³, to within about 0.01 from the k-points and their smearing. In our tests on insulators semilocal functionals have missed by as much as this K, so which direction is easiest is in some doubt.", "In meV per magnetic atom, the energy along a less that along c is made of +0.172 from spin–orbit coupling in second variation and −0.029 from the dipolar fields between the atoms (without a sample's shape). Half the change in each element's spin–orbit energy is Fe +0.110, Te +0.051, O +0.011. That splits what two elements cause together equally between them, and would add up to the first part if second order were exact.", "Orbital moments are means over a site's atoms, projected on orthogonalised (Löwdin) atomic orbitals, in second variation, and positive where parallel to the atom's spin.", "The dipolar part is summed over the spin density of the run without spin–orbit coupling. It leaves out each atom's field on itself, taking an atom to be all the points that lie nearest to it. With touching spheres as the atoms, it would be −0.034 meV per magnetic atom, in place of −0.029.", "In its projected form, r²SCAN sees the spin density only along the direction that is being tested, so a tilt of the spins away from that direction has no exchange field. Symmetry lets the spins cant when they lie along some of these directions. The projected form leaves out the energy of that canting, which can exceed the whole anisotropy, and reverse its sign. Second variation in the multicollinear form, which includes canting but can also give an ion a false anisotropy, above all one of spin ½, would make the whole energy along a less that along c +0.294 meV per magnetic atom, in place of +0.143.", "The finest k-mesh has 600 points, with a smearing of 0.05 eV. The directions are compared by their free energies at that smearing. The PAW data and the cutoff, of 594 eV, are the defaults of the DFT code."]}, "run_times": {"this_property": ["r²SCAN single point (18 atoms, 75 k-points, spin-polarised): 28 s on 4 vCPUs (Intel Xeon).", "NumPy and SciPy, dipolar sum over the spin density: 16 s on 4 vCPUs (Intel Xeon).", "r²SCAN single point with force-theorem magnetic anisotropy, continued from the converged state, 2 runs (18 atoms, 75 k-points, 600-point k-mesh for the non-self-consistent bands, spin-polarised): 5.0 to 6.3 min each on 4 vCPUs (Intel Xeon).", "Together these used 48 vCPU-minutes."]}}